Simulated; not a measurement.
{"formula": "Rb6InP3S14", "space_group": "C2/c", "property": "point defect", "of": {"defect": "interstitial H"}, "method": {"name": "r²SCAN+rVV10 supercell at one k-point, searched from several starting structures in PBEsol, corrected for its size, and set against HSE06's band edges", "program": "VASP 6.6.1, with our DFT code for the band edges and the permittivity, and pydefect 0.10.1 for the correction"}, "notes": ["Charges from +1 to −1 were calculated, in a supercell of 48 atoms whose images lie 11.0 Å apart. There, at one mean-value k-point, away from Γ, VASP relaxed twelve defect structures with PBEsol, and then, with r²SCAN+rVV10, the best at each charge that the defect held. A relaxation stops, often at its first step in the second functional, once it is predicted to gain under 4 meV more in the first or 8 meV in the second, and that gain is counted. One that runs out of steps may have up to 50 meV left. The size correction (after Kumagai and Oba) uses a static permittivity of 6.1 to 8.3 by axis.", "H₂ is taken as no richer than at 1000 K and 1 bar, and all else is at 0 K. Steam and hydrogen's other gaseous compounds are counted only as solids at 0 K, so in a crystal that hydrogen reduces easily the true formation energy is higher.", "The remaining notes are on the crystal's structure and ground state.", "The gap in r²SCAN+rVV10 is typically 20 to 30% too narrow, by our tests."], "caution": "Some of these results are doubtful; see the notes after them.", "structure": {"cell": {"a": 19.552, "b": 10.961, "c": 12.952, "beta": 107.24}, "sites": [["Rb", "8f", 0.0932, 0.118, 0.0877], ["Rb", "8f", 0.1171, 0.3183, 0.4891], ["Rb", "8f", 0.215, 0.1143, 0.852], ["In", "4e", 0, 0.632, 0.25], ["P", "4e", 0, 0.943, 0.25], ["P", "8f", 0.1938, 0.4678, 0.8294], ["S", "8f", 0.0435, 0.1756, 0.66], ["S", "8f", 0.0428, 0.4803, 0.1288], ["S", "8f", 0.075, 0.0473, 0.3519], ["S", "8f", 0.1257, 0.3921, 0.239], ["S", "8f", 0.1302, 0.3747, 0.9052], ["S", "8f", 0.2325, 0.3621, 0.7343], ["S", "8f", 0.233, 0.0707, 0.5667]], "relaxed_in": "r²SCAN+rVV10", "starting_structure": "a measured one from the Crystallography Open Database"}, "values": {"host_band_gap_eV": 3.06, "stable_charges": [1, 0, -1], "transition_levels": [{"charges": "+1/0", "above_valence_band_eV": 1.79, "below_conduction_band_eV": 1.27}, {"charges": "0/-1", "above_valence_band_eV": 1.87, "below_conduction_band_eV": 1.19}], "formation_energy_with_fermi_level_at_valence_band_top_eV": {"+1": 0.07, "0": 1.86, "-1": 3.73}, "formation_energy_with_fermi_level_in_mid_gap_eV": 1.6, "growth_for_these_energies": {"favours_the_defect": "most", "chemical_potentials_from_elements_at_0_K_eV": {"H": -0.71}, "in_equilibrium_with": ["H₂ gas at 1000 K and 1 bar"]}, "unpaired_electrons": {"+1": 0, "0": 1, "-1": 0}, "capture_of_a_carrier": {"charge_before": 0, "captures": "hole", "zero_phonon_line_eV": 1.79, "relaxation_energy_eV": 1.47, "mean_phonon_energy_meV": null, "huang_rhys_factor": null, "classical_barrier_to_nonradiative_capture_eV": null, "emission_peak_if_radiative_eV": null, "emission_width_at_300_K_eV": null}}, "ground_state": {"method": "r²SCAN+rVV10", "program": "our DFT code", "energy_above_hull_meV_per_atom": 0, "magnetic_order": "none"}, "notes_on_the_results": {"notes": ["Aligned by the mean electrostatic potential, HSE06's valence-band top lies 0.42 eV below r²SCAN+rVV10's, and its conduction-band bottom 0.24 eV above r²SCAN+rVV10's, whose gap is 2.40 eV with the supercell's settings. Unless it is said below, a deep level stays put while those edges move, so its depth changes by that edge's shift.", "At a charge of +1, it has 1 S at 1.35 Å. At a charge of 0, with one unpaired electron and 78% of the atoms' spin on one P and two S, it has 1 S at 1.36 Å, and one S atom has moved 1.3 Å towards it. At a charge of −1, it has 1 S at 1.37 Å, and one S atom has moved 1.2 Å towards it.", "At a charge of 0 the defect can capture a hole from the valence-band top, which frees 1.79 eV. The atoms then rearrange, by 9.1 amu^½ Å in mass-weighted distance, and give 1.47 eV to phonons, so the emission peaks at 0.32 eV. Of that relaxation, 0.06 eV is the correction for the cell's size, mostly for the ions' polarisation beyond it. The motion and its forces are only those within the cell. An atom moves by 1.5 Å or more, so that distance is too long if a like site lies nearer. By the forces that set off that motion, the phonons' mean energy is 21 meV, and so the Huang–Rhys factor is 69. That makes the band 0.41 eV wide at half its height in the cold, and 0.67 eV at 300 K. The two states' parabolas cross 0.02 eV up, which is the classical barrier to capture without light. Any error in HSE06's gap passes into these energies. One pair of parabolas doesn't describe so long a move, so the phonons' energy, the Huang–Rhys factor and the barrier can't be trusted. By these energies so much of what the capture frees goes to phonons that it would hardly give light, so its peak and width are only for information. The hole is taken from its band's edge, though by this method it first traps itself in this crystal, by 0.35 eV, which would lower the zero-phonon line by as much. In our tests in GaN, this method's emission peaks were 0.15 to 0.9 eV too low.", "H is bonded at −1 as it is at +1, so it isn't a hydride there, and the two electrons are on the host.", "The charge 0 is stable by only 0.04 eV, which is within this method's error, so it may not be stable at all. Only its likeliest places were calculated, so a lower one may have been missed. Only the nearest neighbours are listed, so longer bonds may be left out. HSE06 often makes so wide a gap too narrow, by a few tenths of an eV or, in the widest, by over 2 eV, so levels may lie further from one edge or both than is given, and one just inside the true gap may be missed. The edges' error also passes into the formation energies of charged states, and of those with a shallow or localised carrier."], "on_the_method": {"known_error": "This sort of defect wasn't checked systematically, but donors' levels deeper than 0.1 eV were 0.4 eV from measured ones on average, and anion vacancies' 0.6 eV; formation energies were 0.5 eV off for Schottky and Frenkel pairs, nearly all in halides, and a like calculation of neutral oxygen vacancies was 0.8 eV off."}}, "run_times": {"this_property": ["Our DFT code, r²SCAN single point, 2 runs (48 atoms): 12 s (15 k-points) and 24 s (30 k-points) on 16 vCPUs (AMD EPYC).", "Our DFT code, r²SCAN single point with band energies, 4 runs (48 atoms): from 16 s (15 k-points, bands at 6 k-points) to 37 s (18 k-points, bands at 4 k-points) on 16 vCPUs, summing to 1.8 min.", "Our DFT code, HSE06 single point with band energies (48 atoms, 4 k-points, bands at 1 k-point): 5.2 min on 32 vCPUs (Intel Xeon).", "Our DFT code, r²SCAN DFPT Γ-point phonons, permittivity and Born charges with their ground state (48 atoms, 15 k-points, further k-points of its own for the field's response): 9.5 min on 16 vCPUs (Intel Xeon).", "pydefect, finite-size charge corrections, 14 runs: 2 to 3 s each on 4 vCPUs (AMD EPYC), summing to 37 s.", "Its runs, timed or not, include those on the perfect crystal, and any on an element, but not those behind its hull of competing phases."]}}